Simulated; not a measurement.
{"formula": "Sc3HfCu4", "space_group": "R-3m", "property": "orbital make-up of the electronic states", "method": {"name": "r²SCAN, with Löwdin's projections of the states", "program": "our DFT code", "known_error": "In our tests on 61 crystals, our DFT code and VASP agreed within 0.05 eV on a centre and 1 point on a share nine times in ten, but another choice of orbitals often changes a share by 10 to 60% of itself, and typically moves a centre by 0.1 eV, or by 0.3 for an early metal's d and 0.7 for a metal's p."}, "notes": ["Our DFT code projects the states on free atoms' orbitals, made orthogonal by Löwdin's method, and our own script averages over energy, so counts and shares are approximate.", "A shell's centre is the mean energy of the middle 80% of its filled states, over all its element's atoms, and its marks are the means around their 10% and 90% points. Its count includes its share of the bonds, so a formally empty shell has one too.", "Energies are from the Fermi level, and states are counted down to −12 eV, or −17 for Sc 3d and Hf 5d. A shell may have gaps between its marks, so its centre is a mean and needn't be a level. Weight in a distant band can pull a mark far out, and the centre too.", "Densities of states are of both spins, and are converged to about 5%, except beside narrow peaks and in dips. Those at the Fermi level are averaged over about 0.1 eV, so beside a steep edge they take in its tail.", "The rest of the states lies in shells that aren't named, such as most elements' outer s, or in no orbital, as between the atoms. Most metals' empty p shells aren't projected on, so their neighbours' counts and shares take in part of that weight.", "The d shell of Sc is wide enough to take in part of the neighbours' states, so its weight in the filled states and at the Fermi level can be too high.", "These states are calculated without spin–orbit coupling, which would split Hf 5d."], "values": {"filled_shells": {"Sc 3d": {"electrons_per_atom": 1.9, "centre_eV": -2.01, "lower_mark_eV": -4.3, "upper_mark_eV": -0.3}, "Hf 5d": {"electrons_per_atom": 3.3, "centre_eV": -2.29, "lower_mark_eV": -4.5, "upper_mark_eV": -0.3}, "Cu 3d": {"electrons_per_atom": 9.7, "centre_eV": -3.49, "lower_mark_eV": -4.0, "upper_mark_eV": -2.8}}, "states_at_the_fermi_level_per_eV_per_atom": 0.7, "mean_states_per_eV_per_atom_in_ranges_from_the_fermi_level": {"−1.5 to 0 eV": 0.6, "−0.3 to 0 eV": 0.61, "0 to 0.3 eV": 0.85, "0 to 1.5 eV": 0.89}, "shares_at_the_fermi_level_percent": {"Sc 3d": 41, "Hf 5d": 21, "Cu 3d": 9, "the rest": 29}, "states_at_the_fermi_level_per_eV_per_atom_of_its_element": {"Sc 3d": 0.76, "Hf 5d": 1.19, "Cu 3d": 0.12}}, "structure": {"cell": {"a": 4.573, "c": 22.382}, "sites": [["Sc", "3a", 0, 0, 0], ["Sc", "6c", 0, 0, 0.2519], ["Hf", "3b", 0, 0, 0.5], ["Cu", "6c", 0, 0, 0.128], ["Cu", "6c", 0, 0, 0.3776]], "relaxed_in": "r²SCAN", "starting_structure": "a calculated one from the Alexandria database"}, "ground_state": {"method": "r²SCAN", "program": "our DFT code", "energy_above_hull_meV_per_atom": 26, "magnetic_order": "none"}, "notes_on_the_results": {"notes": ["Within 1.5 eV of the Fermi level the density of states, per eV and atom and averaged over about 0.1 eV, is highest (1.56) at +0.50 eV. It stays above half of that from +0.08 to +0.72 eV. Within 1.5 eV of the Fermi level it is lowest (0.13) at +0.90 eV."]}, "run_times": {"this_property": ["Our DFT code, r²SCAN single point with density of states (8 atoms, 9×9×9 k-mesh, 17×17×17 k-mesh for the density of states): 32 s on 16 vCPUs (AMD EPYC)."]}}